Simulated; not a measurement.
{"formula": "RbTmGeTe3", "space_group": "P2_1/m", "property": "band gap", "method": {"name": "HSE06, without phonons or spin–orbit coupling", "program": "our DFT code", "known_error": "In our tests on six semiconductors with 4f electrons in the core, HSE06's gap was narrower than the measured one, mostly an edge of absorption, by 0.35 eV on average and by up to 0.6."}, "notes": ["Spin–orbit coupling, which is left out, may narrow this gap.", "In our tests on 257 tellurides, it took 0.2 eV off the gap in the median, and up to 0.6.", "HSE06's band edges were sought on its k-mesh, at points where the ground state's bands lie at or near their edges, and where its own levels pointed to a narrower gap. So a place that symmetry doesn't fix is usually taken from those bands, and is only rough.", "Real 4f levels can lie within the gap, and absorb light below it.", "The gap with spin–orbit coupling isn't calculated, since our PAW files with 4f electrons in the core are only scalar-relativistic.", "Coordinates of k are in the reciprocal axes of the conventional cell.", "The remaining notes are on the crystal's structure and ground state.", "Tm is calculated as trivalent, with its 4f electrons held in the core, so their moment and levels are left out. Its PAW file is pslibrary's, regenerated with an added f projector that was set by agreement with VASP.", "Tm's empty 4f level may really lie below the conduction band, and narrow the gap."], "structure": {"cell": {"a": 9.243, "b": 4.24, "c": 11.688, "beta": 111.29}, "sites": [["Rb", "2e", 0.2291, 0.25, 0.2805], ["Tm", "2e", 0.6305, 0.25, 0.1587], ["Ge", "2e", 0.1181, 0.25, 0.5506], ["Te", "2e", 0.1159, 0.25, 0.7779], ["Te", "2e", 0.6159, 0.25, 0.8979], ["Te", "2e", 0.6702, 0.25, 0.4308]], "relaxed_in": "r²SCAN+rVV10", "starting_structure": "a calculated one from the Alexandria database"}, "values": {"band_gap_eV": 1.19, "gap_type": "indirect", "valence_top_at": "near k = (0.46, 0.09, −0.4)", "conduction_bottom_at": "zone-boundary point k = (0, 0, 0.5)", "least_direct_gap_eV": 1.28, "least_direct_gap_at": "Γ", "band_gap_with_spin_orbit_eV": null}, "ground_state": {"method": "r²SCAN+rVV10", "program": "our DFT code", "energy_above_hull_meV_per_atom": 17, "band_gap_eV": 0.9, "magnetic_order_without_4f_moments": "none"}, "run_times": {"this_property": ["Our DFT code, HSE06 single point with band energies (12 atoms, 48 k-points, bands at 4 k-points): 3.6 min on 32 vCPUs (Intel Xeon)."]}}